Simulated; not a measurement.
{"formula": "PdPtZn4", "space_group": "C2/m", "property": "relaxed structure and formation energy", "method": {"name": "r²SCAN", "program": "our DFT code", "known_error": "On alloys and other crystals with few anions or none in our tests, it missed measured formation enthalpies by 0.05 eV per atom and volumes by 1.5% on average. Its competing phases and elements may have used any of our builds. Put on one zero, their energies agreed within 0.13 meV per atom in nine of ten, but about one magnetic run in fifty ended in another state."}, "notes": ["A learned potential took the relaxation's first steps, and DFT finished it. No distortion of lower symmetry was looked for, except any that an order of spins or orbitals brings, so the crystal may be unstable against one.", "The values with spin–orbit coupling rest on a further run, with no atom moved. All the others leave it out. In our tests on six compounds, our DFT code and VASP differed by 0.01 eV per atom on average in the coupling's effect on the formation energy.", "The hull is built from a list of measured and predicted phases of these elements, in the same method. Most of those were relaxed by a learned potential and then loosely by DFT, which in a few left the potential's cell as it was.", "In our tests the cohesive energies of 22 transition metals missed by 0.4 eV per atom on average, and a compound carries its elements' errors in proportion.", "The states at the Fermi level are averaged over about 0.1 eV.", "A label such as Zn1 counts that element's sites, in the structure's order.", "The formation energy is relative to fcc Pd (ferromagnetic in r²SCAN, unlike the real metal; the moments lower that metal by about 10 meV per Pd atom), fcc Pt and hcp Zn.", "Our list of phases has no other structure of this formula, so none was compared."], "structure": {"cell": {"a": 8.603, "b": 3.695, "c": 5.598, "beta": 108.95}, "sites": [["Pd", "2a", 0, 0, 0], ["Pt", "2c", 0, 0, 0.5], ["Zn", "4i", 0.3341, 0, 0.6668], ["Zn", "4i", 0.3364, 0, 0.1683]], "relaxed_in": "r²SCAN", "before_relaxation": {"source": "a calculated one from the Alexandria database", "space_group": "C2/m", "cell": {"a": 8.777, "b": 3.714, "c": 5.667, "beta": 109.08}, "sites": [["Pd", "2a", 0, 0, 0], ["Pt", "2c", 0, 0, 0.5], ["Zn", "4i", 0.3341, 0, 0.6663], ["Zn", "4i", 0.3365, 0, 0.1685]]}}, "values": {"formation_energy_eV_per_atom": -0.446, "energy_above_hull_meV_per_atom": 46, "cohesive_energy_eV_per_atom": 3.06, "band_gap_eV": 0.0, "states_at_fermi_level_per_eV_per_atom": 0.27, "unenhanced_sommerfeld_coefficient_mJ_per_K2_per_mol_of_atoms": 0.64, "density_g_per_cm3": 11.11, "volume_Å3_per_atom": 14.03, "magnetic_order": "none", "formation_energy_with_spin_orbit_eV_per_atom": -0.435, "band_gap_with_spin_orbit_eV": 0.0, "states_at_fermi_level_with_spin_orbit_per_eV_per_atom": 0.27, "dimensions_of_bonding": 3, "is_polar": false, "nearest_neighbours_Å": {"Pd–Zn": 2.67, "Pt–Zn": 2.67, "Zn–Zn": 2.68}, "neighbours": {"Pd": "10 Zn (4 at 2.67, 4 at 2.68 and 2 at 2.74 Å) and 2 Pt at 2.80 Å [cuboctahedron]", "Pt": "10 Zn (4 at 2.67, 4 at 2.68 and 2 at 2.72 Å) and 2 Pd at 2.80 Å [cuboctahedron]", "Zn1": "7 Zn at 2.68 to 2.80 Å, 3 Pt (2 at 2.68 and 1 at 2.72 Å) and 2 Pd at 2.68 Å [cuboctahedron]", "Zn2": "3 Pd (2 at 2.67 and 1 at 2.74 Å), 2 Pt at 2.67 Å and 7 Zn at 2.68 to 2.80 Å [cuboctahedron]"}, "shortest_distances_of_other_pairs_Å": {"Pd–Pd": 3.7, "Pt–Pt": 3.7}, "lowest_mixture_of_other_formulas": [{"formula": "PtZn3", "space_group": "I4/mmm", "share_of_atoms": 0.667, "formation_energy_eV_per_atom": -0.441, "structure_is_from": "the Materials Project"}, {"formula": "PdZn", "space_group": "P4/mmm", "share_of_atoms": 0.333, "formation_energy_eV_per_atom": -0.596, "structure_is_from": "the Materials Project"}], "energy_above_that_mixture_meV_per_atom": 46}, "notes_on_the_results": {"notes": ["No lower state came from starting with parallel or opposed spins."]}, "run_times": {"relaxation_and_ground_state": ["The learned potential PET-MAD, first guess at the structure, which DFT may not use (6 atoms): 16 s on 4 vCPUs (Intel Xeon).", "Our DFT code, r²SCAN single point, 8 runs (6 atoms): from 10 s (120 k-points, spin-polarised) to 20 s (972 k-points) on 4 vCPUs (AMD EPYC), summing to 1.9 min.", "Our DFT code, r²SCAN single point, 4 runs (12 atoms, 200 k-points, spin-polarised, light settings): 11 to 21 s each on 16 vCPUs (AMD EPYC), summing to 58 s.", "Our DFT code, r²SCAN relaxation, 2 runs (6 atoms): 6 s (480 k-points, 6 steps) and 15 s (972 k-points, 5 steps) on 16 vCPUs (AMD EPYC).", "Our DFT code, r²SCAN single point with band energies (6 atoms, 576 k-points, bands at 614 k-points): 7 s on 16 vCPUs (AMD EPYC).", "Our DFT code, r²SCAN single point with density of states (6 atoms, 240 k-points, 1,920-point k-mesh for the density of states): 8 s on 16 vCPUs (AMD EPYC).", "Our DFT code, r²SCAN+SOC single point with density of states (6 atoms, 240 k-points, 1,920-point k-mesh for the density of states): 28 s on 16 vCPUs (AMD EPYC).", "Together these used 41 vCPU-minutes."]}}